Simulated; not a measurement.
{"film": "amorphous In–Ga–Zn oxide (In:Ga:Zn = 2:1:3)", "defect": "none", "method": "Plane-wave PAW DFT in VASP 6.6.1, with the potentials In_d, Ga_d_GW, Zn, O and H, at 450 eV, in a periodic amorphous cell of about 72 metal atoms, made self-consistent at the one k-point (¼, ¼, ¼). Each run begins with a rough one in PBEsol, which in a charged cell gives a BRMIX warning, as it starts from neutral atoms. Every run is a single point at a structure that r²SCAN relaxed in our DFT code, in a cell that a learned potential had quenched. The O K edge is the absorption of X-rays by one O's 1s electron, in the dipole approximation, as the mean of three polarisations. The cell is made self-consistent, without spin, with a whole 1s electron or half of one taken from that O and from the cell, in the meta-GGA r²SCAN or LAK. With that density held, the empty levels are found at four special k-points. A line's energy is its level, plus the cost in total energy of the whole hole in the same functional, plus one constant for each method, which puts crystalline ZnO's highest peak at 537.6 eV, the median of seven published spectra, which span 1.1 eV. Lines are Gaussians, 1 eV wide at half height, and there are no vibrations or excitations of a second electron. Everything is for 528 to 548 eV. The edge is where the cross-section first reaches 0.25 Mb, the mean energy is weighted by it, and a peak is a maximum that stands out by 3% of the highest. An initial-state shift is the depth of r²SCAN's 1s level with no hole, less the mean in the perfect cell. The O were drawn at random. In, Ga and Zn count as bonded to O within 2.65, 2.35 and 2.5 Å, and to H within 2.45, 2.2 and 2.25, and H to O within 1.3.", "film's_making": "The film is modelled by 7 cubic, periodic and stoichiometric cells of 162 atoms, with no surface and no hydrogen of their own. A learned potential cooled each from a melt, at 10 K/ps from 1,900 to 700 K, at no pressure. 3 more of this film's cells were dropped for beginning to crystallise. r²SCAN relaxed the cells to zero pressure, though a cube keeps a shear stress of about 1 GPa, and aged them: it put a vacancy (neutral, and +2) or a proton at each O, or a hydride beside each metal atom, relaxed, undid that and relaxed again, and kept any form that was over 0.04 eV lower with no O–O or metal–metal bond. A wider search can still find lower ones. A sputtered or ALD film isn't made so, and its structure may differ.", "known_errors": "At three sites in r²SCAN with a whole hole, a 3×3×3 mesh in place of the four k-points changed the cross-section by 1% on average, and moved the edge and peaks by at most 0.1 eV, though a faint peak can come or go. No larger cell was tried, and no second code has repeated a spectrum.", "lab_check": "Six measured peaks of crystalline β-Ga₂O₃, In₂O₃ and Mg(OH)₂ were compared with our nearest ones. On the scale that we had fixed beforehand, from the highest peaks of ZnO and MgO, r²SCAN's with a whole hole were 1.0 eV off on average, or 30% of the peaks' spacing, which misses our bar of 15%. That matched different peaks of MgO, so after seeing the spectra we set the scale here on ZnO alone. On it the miss is 0.5 eV (15%) with a whole hole in either functional, which is no fresh test. Half a hole does as well on the oxides, but gives no separate first peak in the hydroxide. The heights weren't checked, and we found no measured spectrum of a film like these or of a defect.", "series": "O K edges: perfect cells of amorphous In–Ga–Zn oxide (In:Ga:Zn = 2:1:3)", "cell": {"name": "cell 5", "atoms": "In24 Ga12 Zn36 O90", "side_Å": 12.71, "film's_density_g/cm³": 6.06}, "atoms": [{"O": "atom 125", "neighbours_(and_how_many_O_each_metal_has)": "Zn at 1.91 Å (4 O), Zn at 1.91 Å (4 O), In at 2.02 Å (5 O)", "initial-state_shift_in_r²SCAN_eV": -0.57, "cross-section_in_Mb_at_every_0.5_eV_from_528_eV": {"r²SCAN, whole hole": "0.00 0.00 0.00 0.00 0.01 0.04 0.10 0.21 0.37 0.52 0.68 0.86 0.96 0.92 0.80 0.80 0.89 0.88 0.81 0.69 0.60 0.51 0.41 0.37 0.35 0.34 0.36 0.42 0.46 0.47 0.45 0.42 0.41 0.38 0.35 0.35 0.35 0.32 0.32 0.35 0.41"}, "peaks_in_eV_(and_Mb)": {"r²SCAN, whole hole": "534.1 (0.96), 536.2 (0.90), 542.4 (0.47)", "r²SCAN, half a hole": "534.2 (0.97), 536.7 (1.07), 542.3 (0.53)", "LAK, whole hole": "533.9 (0.95), 536.1 (0.86), 542.2 (0.46)"}, "edge_eV": {"r²SCAN, whole hole": 531.62, "r²SCAN, half a hole": 531.52, "LAK, whole hole": 531.49}, "mean_energy_eV": {"r²SCAN, whole hole": 538.41, "r²SCAN, half a hole": 538.6, "LAK, whole hole": 538.28}}, {"O": "atom 75", "neighbours_(and_how_many_O_each_metal_has)": "Zn at 1.93 Å (4 O), Zn at 1.95 Å (4 O), Zn at 2.00 Å (4 O), In at 2.22 Å (5 O)", "initial-state_shift_in_r²SCAN_eV": -0.16, "cross-section_in_Mb_at_every_0.5_eV_from_528_eV": {"r²SCAN, whole hole": "0.00 0.00 0.00 0.00 0.00 0.01 0.05 0.13 0.29 0.50 0.62 0.67 0.80 0.90 0.86 0.74 0.65 0.73 0.86 0.90 0.85 0.77 0.70 0.66 0.61 0.56 0.58 0.65 0.65 0.55 0.42 0.35 0.33 0.34 0.33 0.28 0.27 0.29 0.29 0.28 0.28"}, "peaks_in_eV_(and_Mb)": {"r²SCAN, whole hole": "534.6 (0.90), 537.4 (0.90), 541.7 (0.66)", "r²SCAN, half a hole": "534.7 (0.90), 538.1 (1.06), 541.6 (0.88)", "LAK, whole hole": "534.5 (0.86), 537.4 (0.88), 541.7 (0.65)"}, "edge_eV": {"r²SCAN, whole hole": 531.91, "r²SCAN, half a hole": 531.65, "LAK, whole hole": 531.85}, "mean_energy_eV": {"r²SCAN, whole hole": 538.61, "r²SCAN, half a hole": 538.88, "LAK, whole hole": 538.57}}, {"O": "atom 121", "neighbours_(and_how_many_O_each_metal_has)": "Ga at 1.82 Å (4 O), Zn at 1.99 Å (4 O), Zn at 2.04 Å (5 O), Zn at 2.23 Å (5 O)", "initial-state_shift_in_r²SCAN_eV": 0.27, "cross-section_in_Mb_at_every_0.5_eV_from_528_eV": {"r²SCAN, whole hole": "0.00 0.00 0.00 0.00 0.00 0.01 0.02 0.07 0.15 0.26 0.41 0.65 0.92 1.22 1.42 1.19 0.86 0.79 0.87 0.86 0.80 0.74 0.70 0.65 0.59 0.49 0.40 0.32 0.30 0.29 0.28 0.28 0.34 0.41 0.42 0.41 0.37 0.32 0.29 0.28 0.28"}, "peaks_in_eV_(and_Mb)": {"r²SCAN, whole hole": "535.0 (1.42), 537.2 (0.88), 544.9 (0.42)", "r²SCAN, half a hole": "535.0 (1.35), 536.9 (1.12), 545.0 (0.50)", "LAK, whole hole": "534.9 (1.35), 537.1 (0.86), 544.8 (0.42)"}, "edge_eV": {"r²SCAN, whole hole": 532.48, "r²SCAN, half a hole": 532.54, "LAK, whole hole": 532.42}, "mean_energy_eV": {"r²SCAN, whole hole": 538.44, "r²SCAN, half a hole": 538.76, "LAK, whole hole": 538.39}}, {"O": "atom 95", "neighbours_(and_how_many_O_each_metal_has)": "Ga at 1.84 Å (4 O), Zn at 2.00 Å (4 O), In at 2.14 Å (6 O), In at 2.36 Å (6 O)", "initial-state_shift_in_r²SCAN_eV": 0.33, "cross-section_in_Mb_at_every_0.5_eV_from_528_eV": {"r²SCAN, whole hole": "0.00 0.00 0.00 0.00 0.00 0.00 0.03 0.07 0.16 0.34 0.60 0.88 1.11 1.07 0.85 0.73 0.74 0.74 0.77 0.80 0.81 0.77 0.72 0.69 0.62 0.62 0.64 0.60 0.51 0.41 0.36 0.34 0.31 0.26 0.24 0.25 0.25 0.24 0.25 0.26 0.31"}, "peaks_in_eV_(and_Mb)": {"r²SCAN, whole hole": "534.2 (1.13), 537.9 (0.81), 540.9 (0.64)", "r²SCAN, half a hole": "534.2 (1.03), 537.6 (0.94), 540.8 (0.87)", "LAK, whole hole": "534.1 (1.11), 537.9 (0.79), 540.9 (0.62)"}, "edge_eV": {"r²SCAN, whole hole": 532.29, "r²SCAN, half a hole": 532.19, "LAK, whole hole": 532.25}, "mean_energy_eV": {"r²SCAN, whole hole": 538.4, "r²SCAN, half a hole": 538.7, "LAK, whole hole": 538.37}}, {"O": "atom 134", "neighbours_(and_how_many_O_each_metal_has)": "Ga at 1.81 Å (4 O), Zn at 2.01 Å (4 O), Zn at 2.09 Å (4 O), Zn at 2.13 Å (5 O)", "initial-state_shift_in_r²SCAN_eV": 0.13, "cross-section_in_Mb_at_every_0.5_eV_from_528_eV": {"r²SCAN, whole hole": "0.00 0.00 0.00 0.00 0.00 0.01 0.03 0.10 0.22 0.36 0.57 0.80 0.91 0.91 0.85 0.89 0.95 0.89 0.83 0.89 0.94 0.92 0.85 0.72 0.60 0.50 0.44 0.43 0.42 0.37 0.32 0.29 0.28 0.28 0.27 0.26 0.27 0.29 0.33 0.40 0.43"}, "peaks_in_eV_(and_Mb)": {"r²SCAN, whole hole": "534.2 (0.93), 536.0 (0.95), 538.0 (0.94)", "r²SCAN, half a hole": "534.1 (0.84), 536.1 (1.11), 538.8 (1.13)", "LAK, whole hole": "534.3 (0.90), 536.0 (0.92), 537.9 (0.92)"}, "edge_eV": {"r²SCAN, whole hole": 532.12, "r²SCAN, half a hole": 532.3, "LAK, whole hole": 532.06}, "mean_energy_eV": {"r²SCAN, whole hole": 538.45, "r²SCAN, half a hole": 538.81, "LAK, whole hole": 538.42}}, {"O": "atom 147", "neighbours_(and_how_many_O_each_metal_has)": "Ga at 1.89 Å (4 O), Zn at 2.07 Å (5 O), Zn at 2.09 Å (4 O), In at 2.20 Å (6 O)", "initial-state_shift_in_r²SCAN_eV": -0.09, "cross-section_in_Mb_at_every_0.5_eV_from_528_eV": {"r²SCAN, whole hole": "0.00 0.00 0.00 0.00 0.00 0.01 0.02 0.07 0.15 0.28 0.53 0.90 1.14 1.14 1.00 0.78 0.66 0.71 0.85 0.96 0.92 0.82 0.74 0.63 0.57 0.55 0.52 0.49 0.46 0.42 0.37 0.33 0.31 0.32 0.32 0.32 0.34 0.38 0.39 0.38 0.37"}, "peaks_in_eV_(and_Mb)": {"r²SCAN, whole hole": "534.2 (1.16), 537.6 (0.96)", "r²SCAN, half a hole": "534.6 (1.12), 537.5 (1.09)", "LAK, whole hole": "534.2 (1.15), 537.5 (0.93)"}, "edge_eV": {"r²SCAN, whole hole": 532.41, "r²SCAN, half a hole": 532.4, "LAK, whole hole": 532.31}, "mean_energy_eV": {"r²SCAN, whole hole": 538.63, "r²SCAN, half a hole": 538.95, "LAK, whole hole": 538.58}}, {"O": "atom 97", "neighbours_(and_how_many_O_each_metal_has)": "Ga at 1.82 Å (4 O), Zn at 1.95 Å (5 O), Zn at 2.06 Å (4 O), In at 2.14 Å (6 O)", "initial-state_shift_in_r²SCAN_eV": 0.11, "cross-section_in_Mb_at_every_0.5_eV_from_528_eV": {"r²SCAN, whole hole": "0.00 0.00 0.00 0.00 0.00 0.00 0.01 0.03 0.08 0.17 0.34 0.63 0.86 0.93 0.92 0.89 0.89 0.88 0.85 0.85 0.92 0.95 0.82 0.67 0.59 0.53 0.49 0.50 0.54 0.52 0.46 0.44 0.43 0.39 0.36 0.36 0.36 0.35 0.36 0.37 0.35"}, "peaks_in_eV_(and_Mb)": {"r²SCAN, whole hole": "534.6 (0.93), 538.3 (0.96), 542.1 (0.54)", "r²SCAN, half a hole": "538.3 (1.19), 541.8 (0.69)", "LAK, whole hole": "534.8 (0.91), 538.3 (0.92), 542.2 (0.52)"}, "edge_eV": {"r²SCAN, whole hole": 532.78, "r²SCAN, half a hole": 532.72, "LAK, whole hole": 532.74}, "mean_energy_eV": {"r²SCAN, whole hole": 539.06, "r²SCAN, half a hole": 539.42, "LAK, whole hole": 539.03}}, {"O": "atom 143", "neighbours_(and_how_many_O_each_metal_has)": "Ga at 1.81 Å (4 O), Zn at 2.05 Å (4 O), In at 2.16 Å (6 O)", "initial-state_shift_in_r²SCAN_eV": -0.13, "cross-section_in_Mb_at_every_0.5_eV_from_528_eV": {"r²SCAN, whole hole": "0.00 0.00 0.00 0.00 0.01 0.03 0.09 0.19 0.34 0.46 0.53 0.70 0.95 0.88 0.86 0.99 1.00 0.97 0.83 0.69 0.64 0.63 0.56 0.53 0.54 0.50 0.46 0.46 0.45 0.41 0.38 0.36 0.35 0.34 0.33 0.30 0.27 0.29 0.33 0.34 0.33"}, "peaks_in_eV_(and_Mb)": {"r²SCAN, whole hole": "534.1 (0.96), 535.8 (1.01)", "r²SCAN, half a hole": "536.4 (1.20)", "LAK, whole hole": "534.1 (0.94), 535.8 (0.99)"}, "edge_eV": {"r²SCAN, whole hole": 531.72, "r²SCAN, half a hole": 531.43, "LAK, whole hole": 531.63}, "mean_energy_eV": {"r²SCAN, whole hole": 538.38, "r²SCAN, half a hole": 538.64, "LAK, whole hole": 538.35}}], "mean_spectrum_of_those_atoms": {"cross-section_in_Mb_at_every_0.5_eV_from_528_eV": {"r²SCAN, whole hole": "0.00 0.00 0.00 0.00 0.00 0.01 0.04 0.11 0.22 0.36 0.53 0.76 0.95 1.00 0.94 0.88 0.83 0.83 0.83 0.83 0.81 0.76 0.69 0.62 0.56 0.51 0.49 0.48 0.47 0.43 0.38 0.35 0.34 0.34 0.33 0.32 0.31 0.31 0.32 0.33 0.35", "r²SCAN, half a hole": "0.00 0.00 0.00 0.00 0.01 0.04 0.08 0.15 0.24 0.34 0.49 0.68 0.85 0.93 0.94 0.92 0.93 0.97 0.99 1.00 1.00 0.96 0.89 0.82 0.74 0.68 0.65 0.64 0.60 0.53 0.48 0.45 0.43 0.41 0.39 0.37 0.36 0.36 0.37 0.38 0.38", "LAK, whole hole": "0.00 0.00 0.00 0.00 0.00 0.02 0.05 0.12 0.24 0.38 0.55 0.77 0.94 0.97 0.91 0.85 0.80 0.79 0.80 0.80 0.77 0.72 0.65 0.58 0.53 0.49 0.47 0.47 0.46 0.42 0.36 0.34 0.34 0.33 0.32 0.31 0.30 0.30 0.31 0.33 0.34"}, "peaks_in_eV_(and_Mb)": {"r²SCAN, whole hole": "534.4 (1.00)", "r²SCAN, half a hole": "534.8 (0.95), 537.9 (1.00)", "LAK, whole hole": "534.3 (0.98)"}, "edge_eV": {"r²SCAN, whole hole": 532.12, "r²SCAN, half a hole": 532.07, "LAK, whole hole": 532.04}, "mean_energy_eV": {"r²SCAN, whole hole": 538.55, "r²SCAN, half a hole": 538.85, "LAK, whole hole": 538.5}}, "run_times": ["r²SCAN ground state, with core levels and field gradients, in VASP (162 atoms): 600 s on 16 vCPUs (AMD EPYC).", "r²SCAN single point with a core hole, and its absorption at that density, in VASP, 8 runs (162 atoms): 1,689 to 5,127 s each on 16 vCPUs (AMD EPYC, Intel Xeon).", "r²SCAN single point with half a core hole, and its absorption at that density, in VASP, 8 runs (162 atoms): 1,627 to 2,118 s each on 16 vCPUs (AMD EPYC, Intel Xeon).", "LAK single point with a core hole, and its absorption at that density, in VASP, 8 runs (162 atoms): 1,075 to 2,557 s each on 16 vCPUs (AMD EPYC, Intel Xeon).", "LAK ground state, with core levels and field gradients, in VASP (162 atoms): 900 s on 16 vCPUs (AMD EPYC)."]}